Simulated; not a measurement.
{"formula": "LaZrNi2P2", "space_group": "P-3m1", "property": "plasma frequency and Fermi velocity", "method": {"name": "r²SCAN", "program": "The DFT code and BoltzTraP2 26.3.1", "known_error": "In our tests on 28 metals, its plasma frequencies missed the measured ones by 13% in the median and were mostly too high, most of all in the magnets Fe and FeSn, at 1.7 and 2.6 times the measured."}, "notes": ["BoltzTraP2 interpolated the bands from 261 irreducible k-points. The sums over the Fermi surface are at 300 K, without spin–orbit coupling. The plasma frequency is Drude's, unscreened. All electrons are taken to have one mean free path λ, which isn't calculated. Correlations that make electrons heavier are left out."], "structure": {"cell": {"a": 3.848, "c": 7.895}, "sites": [["La", "1a", 0, 0, 0], ["Zr", "1b", 0, 0, 0.5], ["Ni", "2d", "1/3", "2/3", 0.284], ["P", "2d", "1/3", "2/3", 0.726]], "relaxed_in": "r²SCAN", "starting_structure": "a calculated one from the Alexandria database"}, "values": {"plasma_frequency_eV": 3.37, "rms_fermi_velocity_1e5_m_per_s": 3.35, "resistivity_times_mean_free_path_1e-16_ohm_m2": 16.1, "lowest_plasma_frequency_eV": 2.4, "highest_plasma_frequency_eV": 3.77, "resistivity_times_mean_free_path_along_best_axis_1e-16_ohm_m2": 14.0, "resistivity_times_mean_free_path_along_worst_axis_1e-16_ohm_m2": 23.4}, "ground_state": {"method": "r²SCAN", "program": "dft", "energy_above_hull_meV_per_atom": 29, "magnetic_order": "none"}, "notes_on_the_results": {"notes": ["The plasma frequency is 3.77 eV in the ab plane and 2.40 along c, with a root mean square of 3.37. On their own k-mesh, these sums have 0.65 states per eV and atom at the Fermi level.", "The resistivity times λ is 14.0 × 10⁻¹⁶ Ω m² in the ab plane and 23.4 along c, with a harmonic mean of 16.1."]}, "run_times": {"this_property": ["r²SCAN single point with band energies, 3 runs (6 atoms, 500 k-points): from 13 s (bands at 100 k-points) to 20 s (bands at 320 k-points) on 4 vCPUs (AMD EPYC), summing to 48 s.", "BoltzTraP2, band interpolation and Boltzmann transport, 2 runs (6 atoms, 6 bands): 5 s (100 irreducible k-points) and 5 s (261 irreducible k-points) on 4 vCPUs (AMD EPYC).", "Together these used 3.9 vCPU-minutes."]}}